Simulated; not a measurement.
{"formula": "Be4B", "space_group": "P4/nmm", "property": "the elastic constants, and the bulk, shear and Young's moduli", "method": {"name": "small strains, starting from the crystal as relaxed in revPBE+D3", "program": "our DFT code", "run_in": "revPBE+D3", "as_run": ["Our DFT code strained the relaxed crystal, in revPBE+D3."], "in_general": "The cell is strained slightly along each independent direction, its atoms are relaxed, and the elastic constants are read from the stresses, in the ground state's own method and magnetic order. The moduli are Hill's means for a dense polycrystal at 0 K. They say how a perfect crystal gives at first, and nothing of when it yields or breaks. Our DFT code, VASP or ABINIT gives the forces and stresses, and our own scripts fit the constants to them. Outside our DFT code they also relax the atoms, and they correct VASP's stress for its cutoff."}, "notes": ["Our DFT code strained the relaxed crystal, in revPBE+D3."], "values": {"bulk_modulus_in_GPa": 155, "shear_modulus_in_GPa": 178, "Young's_modulus_in_GPa": 386}, "structure": {"origin_choice": 2, "cell": {"a": 3.258, "c": 6.808}, "sites": [["Be", "2a", 0.75, 0.25, 0], ["Be", "2c", 0.25, 0.25, 0.4827], ["Be", "4f", 0.75, 0.25, 0.3061], ["B", "2c", 0.25, 0.25, 0.1688]], "relaxed_in": "revPBE+D3", "starting_structure": "a measured one from the Crystallography Open Database"}, "notes_on_the_results": {"notes": ["Elastic constants in GPa (atoms relaxed under strains of about 2%, x along a and y in the plane of a and b): C₁₁ = 435, C₁₂ = −29.6, C₁₃ = 55.3, C₃₃ = 360, C₄₄ = 205, C₆₆ = 122.", "A polycrystal, by Hill's mean: bulk modulus 155 GPa, shear modulus 178 GPa, Young's modulus 386 GPa, Poisson's ratio 0.08."]}, "run_times": {"this_calculation": ["Our DFT code, revPBE+D3 relaxation in a fixed cell for the elastic constants, 4 runs (10 atoms, 4,410 k-points): from 7 s (4 steps) to 42 s (5 steps) on 16 vCPUs, summing to 82 s."]}}